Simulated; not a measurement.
{"material": "amorphous SiO₂/largely crystalline HfO₂ with an oxide layer of 75% Ta and 25% Dy", "family": "dipole layers between amorphous silica and largely crystalline hafnia", "design": {"dopant": "Dy", "codopant": "Ta", "share": 75}, "added_cations_1e14_per_cm2": {"Dy": 1.81, "Ta": 5.44}, "method": "Learned potentials made this structure. NEP89 quenched the two films, and PET-MAD relaxed them, and then, with every mass set to 25 u, melted the middle of the stack at 5000 K, held it at 3200 K for 4.5 ps, cooled it to 1400 K in 9 ps and then to 100 K, and relaxed it. r²SCAN in our DFT code at 500 eV (PAW, Γ point, dipole correction) then relaxed it for up to 12 steps, towards 0.12 eV/Å. Atoms tagged 0 stayed where the potentials put them, and those tagged 2 moved as one body. The undoped stacks' and crystalline oxides' values were calculated beforehand in our DFT code, with the same PAW files. A threshold shift is the vacuum step of a blank, which is the same stack with a layer of HfO₂, less this stack's. The learned potential is poor for open 4f shells, so it melted Y in place of Dy, and only the DFT relaxation tells the two apart. There Dy is trivalent, with its 4f electrons held in the core, so their levels are left out of the gap.", "check_against_measurements": "This method missed its check: for six elements, differences between mean shifts were 0.32 V off, where 0.25 was allowed and predicting no change gives 0.44. That supports a large change's direction, and not its size. The other quantities are unchecked. Measured with Dy alone, in other stacks: about −0.25 V from a 1 nm cap, of which an unknown share reached the interface (Van Elshocht et al., Journal of Vacuum Science and Technology B 27, 209, 2009).", "limits": "There is no silicon channel, gate metal or fixed charge, and the layer was put at the interface by hand. The potentials have no explicit long-range electrostatics. PET-MAD's energies favour large dipoles more than r²SCAN's do, so it probably exaggerates differences between layers. The slab's free faces can set its gap. The melt's height is fixed by an assumed volume for each oxide, which the added thickness mostly repeats.", "note": "This is one small glass. Its step scatters from glass to glass by 0.6 to 1.2 V, depending on the layer, so only the mean of many is a prediction. A state's shares are as our DFT code divides it among the atoms, and another division would give other shares.", "caution": "Some of these results are doubtful; see the notes after them.", "zero_of_the_shifts": "The blank only adds HfO₂ to HfO₂, which should shift nothing, yet its vacuum step lies 0.26 ± 0.05 V from that of the stack with no layer, for an unknown cause. So the zero of these shifts is unsure by about that much, and those from the blank were mostly more negative than the measured ones. This layer's mean shift is negative from the blank and positive from the stack with no layer, so the calculation doesn't show which way it moves a threshold.", "threshold_shift_of_all_cells_V": {"mean": -0.129, "standard_error": 0.079, "cells": 127, "mean_from_the_stack_with_no_layer": 0.136}, "r2SCAN": {"vacuum_step_hafnia_less_silica_eV": -2.288, "slab_gap_eV": 3.713, "highest_filled_state_shares": {"O": 0.95, "Si": 0.03, "Hf": 0.01, "Ta": 0.01, "Dy": 0.0}, "lowest_empty_state_shares": {"O": 0.42, "Si": 0.0, "Hf": 0.55, "Ta": 0.02, "Dy": 0.01}, "threshold_shift_V": 1.197, "largest_force_left_eV_per_angstrom": 0.096, "dopants": {"Dy": {"effective_coordination_number": 5.89, "oxygen_bond_angstrom": 2.303, "share_of_its_oxygens_on_Si": 0.31, "share_of_its_oxygens_on_Hf": 0.77}, "Ta": {"effective_coordination_number": 4.69, "oxygen_bond_angstrom": 1.914, "share_of_its_oxygens_on_Si": 0.23, "share_of_its_oxygens_on_Hf": 0.65}}, "Si_O_Si_bridges": 42, "oxygens_on_one_Si": 12, "O_O_bonds": 0}, "structure_from_the_learned_potentials": {"cell_angstrom": [10.5, 10.5, 30.0], "elements": "O O O Si O O Si Si O O O O O O Si O O Si Si O O O Si O O Si Si Si Si O O O Si Si O O O O O O O O O Si O Si O O O O O O Si Si Si O Si O Si O Si O O Si O Si Si O O O O O O O Hf Hf O O O Hf O O O Hf O Hf Hf O O O O Hf O Hf O O Hf O Hf O Hf O O Hf O Hf O O O O O O Hf O O O O Hf Hf Hf O O O O O Hf O Hf O O O Hf Hf Hf O O Hf O Hf O O O O O Ta O O Dy O O Ta Ta O O O O Dy Ta O O O O O O O Ta O O Ta O", "tags": "01010100010011000111100111110000001010000111001100110011100000001111001121211112211112222111111121111222212212222111221122211112121121122122112111111111111111111111111111", "positions_angstrom": [[1.491, 1.993, 8.953], [2.972, 4.121, 10.575], [9.067, 2.102, 5.447], [3.224, 7.076, 12.029], [9.126, 8.83, 7.605], [1.125, 4.754, 16.242], [10.117, 4.784, 8.329], [3.852, 3.66, 6.616], [1.049, 8.034, 7.672], [5.465, 8.583, 9.775], [8.272, 7.332, 5.604], [5.706, 0.946, 8.174], [7.264, 2.215, 9.774], [0.289, 10.188, 8.95], [5.2, 6.271, 7.231], [8.322, 10.027, 5.41], [3.523, 3.583, 8.176], [0.819, 0.827, 9.886], [4.308, 4.526, 11.474], [0.184, 3.967, 12.402], [7.645, 7.895, 11.107], [2.605, 4.09, 5.704], [10.39, 8.672, 8.607], [1.829, 0.191, 11.016], [9.347, 6.145, 11.871], [6.916, 2.929, 11.17], [6.585, 9.066, 10.792], [9.583, 4.651, 11.418], [1.323, 4.971, 6.078], [8.034, 4.657, 5.801], [4.728, 7.453, 6.225], [4.507, 6.543, 8.678], [7.152, 0.854, 8.925], [3.943, 8.838, 6.521], [3.009, 7.883, 10.592], [4.949, 4.838, 6.526], [10.157, 4.656, 9.906], [9.481, 3.463, 7.625], [6.614, 1.457, 5.728], [8.233, 0.871, 7.706], [0.058, 4.29, 5.339], [7.441, 10.156, 9.936], [5.411, 7.727, 16.86], [4.066, 7.96, 9.345], [1.112, 4.947, 7.706], [1.286, 8.006, 6.059], [6.558, 1.933, 12.375], [3.694, 1.776, 10.45], [4.82, 10.1, 6.094], [6.773, 6.34, 7.492], [8.251, 3.774, 11.532], [10.063, 7.875, 9.969], [9.26, 3.594, 6.008], [5.319, 1.043, 6.584], [2.886, 2.876, 9.481], [3.79, 0.596, 13.016], [2.96, 1.116, 11.76], [9.29, 6.03, 7.69], [9.034, 8.709, 5.98], [0.013, 8.662, 5.331], [8.076, 6.075, 6.608], [2.578, 8.879, 5.67], [1.52, 6.485, 5.582], [8.101, 0.973, 6.083], [5.837, 9.626, 12.073], [9.412, 9.582, 13.7], [9.212, 7.647, 11.343], [9.794, 8.52, 12.556], [3.565, 8.89, 8.1], [4.25, 2.17, 6.188], [4.973, 9.734, 15.006], [5.678, 3.937, 10.887], [6.792, 5.372, 23.963], [0.648, 3.4, 18.823], [4.08, 5.609, 24.063], [3.938, 10.415, 20.187], [2.227, 4.328, 20.812], [5.834, 0.275, 20.704], [7.941, 10.137, 13.548], [4.196, 1.706, 24.102], [8.104, 0.258, 24.105], [3.805, 5.176, 18.446], [8.13, 1.269, 21.642], [5.346, 4.158, 14.77], [1.934, 2.224, 12.525], [6.861, 7.3, 23.276], [1.298, 3.565, 22.493], [5.158, 7.322, 24.496], [10.378, 3.49, 24.082], [3.589, 4.574, 15.716], [2.733, 1.407, 20.347], [0.491, 2.817, 16.816], [0.264, 8.98, 17.906], [3.22, 1.001, 15.165], [9.41, 0.991, 19.134], [3.69, 8.008, 13.295], [9.454, 9.08, 23.898], [6.081, 10.091, 18.163], [3.889, 5.729, 20.377], [7.239, 6.556, 18.639], [0.757, 1.401, 19.635], [7.92, 8.058, 24.669], [8.207, 6.182, 22.132], [9.07, 5.109, 23.656], [5.587, 1.956, 22.669], [0.577, 5.198, 19.828], [2.61, 2.116, 23.02], [4.79, 5.396, 22.248], [0.949, 10.029, 20.549], [2.226, 5.022, 23.5], [2.875, 10.498, 24.262], [8.379, 9.013, 22.187], [6.282, 3.878, 22.514], [5.004, 7.36, 19.869], [3.293, 9.659, 21.918], [2.381, 6.926, 20.952], [10.153, 6.769, 24.142], [4.069, 8.936, 23.732], [5.783, 1.395, 16.991], [6.072, 0.4, 13.549], [4.527, 3.657, 24.577], [5.388, 0.017, 24.222], [7.915, 3.296, 23.561], [9.108, 5.173, 19.587], [1.216, 1.078, 17.709], [8.491, 7.046, 20.302], [10.429, 7.259, 20.469], [9.281, 1.801, 23.439], [5.404, 6.286, 14.622], [0.102, 0.352, 24.05], [7.746, 8.817, 19.538], [7.618, 0.459, 19.656], [6.724, 0.116, 22.596], [1.39, 8.391, 19.434], [6.838, 2.013, 18.64], [2.773, 7.35, 23.958], [1.583, 0.22, 22.529], [1.435, 6.385, 18.441], [1.19, 6.827, 22.751], [5.694, 8.77, 22.329], [0.272, 1.879, 21.823], [0.003, 5.112, 22.014], [0.732, 8.796, 22.865], [2.932, 7.22, 16.009], [4.486, 7.842, 15.026], [9.036, 3.617, 16.821], [3.168, 9.089, 18.959], [1.996, 4.369, 13.789], [4.964, 2.054, 14.834], [7.288, 4.018, 14.327], [0.035, 1.917, 12.594], [0.313, 10.135, 16.437], [3.859, 1.167, 17.041], [1.92, 9.973, 15.558], [9.808, 1.274, 16.111], [9.736, 9.109, 15.227], [7.334, 4.205, 18.571], [8.158, 2.749, 15.371], [4.099, 4.022, 13.041], [2.059, 6.15, 12.627], [7.177, 1.128, 15.53], [10.112, 1.514, 10.805], [0.059, 0.243, 13.404], [4.483, 6.121, 11.583], [9.328, 2.498, 13.917], [2.643, 5.639, 16.977], [6.382, 4.228, 20.597], [6.276, 3.47, 16.612], [6.081, 8.107, 18.517], [1.765, 2.403, 15.205]]}, "structure_after_r2SCAN": {"cell_angstrom": [10.5, 10.5, 30.0], "elements": "O O O Si O O Si Si O O O O O O Si O O Si Si O O O Si O O Si Si Si Si O O O Si Si O O O O O O O O O Si O Si O O O O O O Si Si Si O Si O Si O Si O O Si O Si Si O O O O O O O Hf Hf O O O Hf O O O Hf O Hf Hf O O O O Hf O Hf O O Hf O Hf O Hf O O Hf O Hf O O O O O O Hf O O O O Hf Hf Hf O O O O O Hf O Hf O O O Hf Hf Hf O O Hf O Hf O O O O O Ta O O Dy O O Ta Ta O O O O Dy Ta O O O O O O O Ta O O Ta O", "tags": "01010100010011000111100111110000001010000111001100110011100000001111001121211112211112222111111121111222212212222111221122211112121121122122112111111111111111111111111111", "positions_angstrom": [[1.491, 1.993, 8.953], [2.936, 4.172, 10.529], [9.067, 2.102, 5.447], [3.18, 7.17, 11.954], [9.126, 8.83, 7.605], [1.092, 4.895, 16.057], [10.117, 4.784, 8.329], [3.852, 3.66, 6.616], [1.049, 8.034, 7.672], [5.461, 8.576, 9.787], [8.272, 7.332, 5.604], [5.706, 0.946, 8.174], [7.261, 2.24, 9.738], [0.291, 10.186, 8.952], [5.2, 6.271, 7.231], [8.322, 10.027, 5.41], [3.523, 3.583, 8.176], [0.807, 0.836, 9.875], [4.292, 4.617, 11.368], [0.176, 4.037, 12.368], [7.628, 7.929, 11.157], [2.605, 4.09, 5.704], [10.39, 8.672, 8.607], [1.82, 0.233, 11.016], [9.35, 6.207, 11.902], [6.886, 3.029, 11.081], [6.572, 9.089, 10.797], [9.568, 4.726, 11.398], [1.323, 4.971, 6.078], [8.034, 4.657, 5.801], [4.728, 7.453, 6.225], [4.507, 6.543, 8.678], [7.152, 0.854, 8.925], [3.943, 8.838, 6.521], [2.949, 7.943, 10.517], [4.949, 4.838, 6.526], [10.174, 4.713, 9.905], [9.481, 3.463, 7.625], [6.614, 1.457, 5.728], [8.233, 0.871, 7.706], [0.058, 4.29, 5.339], [7.442, 10.166, 9.942], [5.329, 7.86, 16.728], [4.067, 7.965, 9.328], [1.112, 4.947, 7.706], [1.286, 8.006, 6.059], [6.481, 2.073, 12.302], [3.701, 1.821, 10.421], [4.82, 10.1, 6.094], [6.773, 6.34, 7.492], [8.224, 3.866, 11.448], [10.039, 7.879, 9.961], [9.26, 3.594, 6.008], [5.319, 1.043, 6.584], [2.863, 2.901, 9.464], [3.776, 0.696, 12.988], [2.949, 1.183, 11.724], [9.29, 6.03, 7.69], [9.034, 8.709, 5.98], [0.013, 8.662, 5.331], [8.076, 6.075, 6.608], [2.578, 8.879, 5.67], [1.52, 6.485, 5.582], [8.101, 0.973, 6.083], [5.812, 9.698, 12.053], [9.403, 9.7, 13.618], [9.204, 7.697, 11.343], [9.814, 8.619, 12.505], [3.565, 8.89, 8.1], [4.25, 2.17, 6.188], [4.976, 9.872, 14.927], [5.661, 4.045, 10.754], [6.666, 5.525, 23.764], [0.548, 3.56, 18.649], [3.954, 5.762, 23.864], [3.834, 10.614, 19.985], [2.108, 4.5, 20.628], [5.736, 0.402, 20.484], [7.956, 10.293, 13.402], [4.071, 1.859, 23.904], [7.978, 0.41, 23.906], [3.729, 5.307, 18.273], [8.02, 1.423, 21.448], [5.324, 4.319, 14.625], [1.933, 2.324, 12.434], [6.736, 7.452, 23.078], [1.172, 3.718, 22.295], [5.033, 7.475, 24.297], [10.252, 3.642, 23.884], [3.566, 4.711, 15.574], [2.639, 1.609, 20.168], [0.43, 2.98, 16.652], [0.194, 9.126, 17.766], [3.18, 1.112, 15.099], [9.354, 1.098, 18.952], [3.657, 8.159, 13.168], [9.329, 9.232, 23.7], [6.127, 10.246, 17.921], [3.798, 5.894, 20.186], [7.167, 6.725, 18.455], [0.687, 1.58, 19.452], [7.795, 8.21, 24.471], [8.081, 6.335, 21.933], [8.944, 5.262, 23.458], [5.461, 2.109, 22.471], [0.489, 5.365, 19.631], [2.485, 2.268, 22.822], [4.664, 5.549, 22.05], [0.899, 10.192, 20.354], [2.1, 5.174, 23.301], [2.749, 10.651, 24.064], [8.253, 9.166, 21.989], [6.156, 4.03, 22.316], [4.932, 7.497, 19.702], [3.194, 9.852, 21.718], [2.3, 7.098, 20.776], [10.028, 6.922, 23.944], [3.944, 9.089, 23.534], [5.754, 1.55, 16.835], [6.07, 0.528, 13.471], [4.402, 3.809, 24.379], [5.262, 0.17, 24.024], [7.789, 3.449, 23.362], [9.023, 5.344, 19.404], [1.172, 1.25, 17.546], [8.419, 7.213, 20.122], [10.356, 7.419, 20.304], [9.156, 1.954, 23.241], [5.39, 6.439, 14.482], [-0.024, 0.504, 23.851], [7.682, 8.969, 19.37], [7.552, 0.612, 19.462], [6.598, 0.269, 22.398], [1.344, 8.545, 19.267], [6.787, 2.192, 18.486], [2.647, 7.502, 23.76], [1.458, 0.372, 22.33], [1.377, 6.549, 18.264], [1.064, 6.98, 22.552], [5.569, 8.923, 22.131], [0.151, 2.033, 21.62], [-0.129, 5.26, 21.817], [0.606, 8.948, 22.667], [2.885, 7.365, 15.823], [4.462, 7.992, 14.885], [9.0, 3.815, 16.645], [3.118, 9.246, 18.776], [1.99, 4.458, 13.696], [4.921, 2.189, 14.778], [7.248, 4.174, 14.14], [0.036, 1.994, 12.53], [0.254, 10.29, 16.31], [3.836, 1.273, 16.972], [1.876, 10.094, 15.464], [9.744, 1.437, 15.995], [9.656, 9.224, 15.154], [7.273, 4.382, 18.397], [8.102, 2.924, 15.223], [4.097, 4.108, 12.932], [2.03, 6.257, 12.578], [7.157, 1.28, 15.377], [10.088, 1.534, 10.769], [0.085, 0.343, 13.386], [4.441, 6.213, 11.51], [9.264, 2.591, 13.781], [2.591, 5.796, 16.799], [6.276, 4.393, 20.404], [6.282, 3.637, 16.44], [6.018, 8.27, 18.36], [1.734, 2.513, 15.079]]}, "notes_on_the_results": {"known_limit": "Where our DFT code holds a lanthanide's 4f shell in the core, it uses pslibrary's PAW files with an added f projector. That projector was set by agreement with VASP, so a repeat in VASP isn't wholly independent. "}, "run_times": ["melt and quench of 2 cells with the learned potential PET-MAD, 64 runs (170 atoms): 2,599 to 6,915 s each on 4 vCPUs (AMD EPYC, Intel Xeon).", "r²SCAN relaxation in our DFT code, 128 runs (170 atoms): 125 to 1,267 s each on 16 vCPUs (AMD EPYC, Intel Xeon).", "HSE06 single point in our DFT code, 4 runs (170 atoms): 543 to 1,200 s each on 16 vCPUs (AMD EPYC, Intel Xeon)."]}